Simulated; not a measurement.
{"formula": "Be2GeO4", "space_group": "R-3", "property": "orbital make-up of the electronic states", "method": {"name": "r²SCAN, with Löwdin's projections of the states", "program": "our DFT code", "known_error": "In our tests on 61 crystals, our DFT code and VASP agreed within 0.05 eV on a centre and 1 point on a share nine times in ten, but another choice of orbitals often changes a share by 10 to 60% of itself, and typically moves a centre by 0.1 eV, or by 0.3 for an early metal's d and 0.7 for a metal's p."}, "notes": ["Our DFT code projects the states on free atoms' orbitals, made orthogonal by Löwdin's method, and our own script averages over energy, so counts and shares are approximate.", "A shell's centre is the mean energy of the middle 80% of its filled states, over all its element's atoms, and its marks are the means around their 10% and 90% points. Its count includes its share of the bonds, so a formally empty shell has one too.", "What a shell has below the lowest energy that is counted, as in the 2s bands of N, O and F, is left out, so its count can be short.", "Energies are from the valence-band top, and states are counted down to −12 eV, or −17 for Ge 4s. A shell may have gaps between its marks, so its centre is a mean and needn't be a level. Weight in a distant band can pull a mark far out, and the centre too.", "The shares of the highest filled and the lowest empty state are means over any states that are degenerate with them. Those within 0.3 eV can differ, since a flatter band nearby can outweigh that state.", "The remaining notes are on the crystal's structure and ground state.", "The gap in r²SCAN is typically 20 to 30% too narrow, by our tests."], "caution": "Some of these results are doubtful; see the notes after them.", "values": {"filled_shells": {"Ge 4s": {"electrons_per_atom": 0.6, "centre_eV": -7.42, "lower_mark_eV": -7.7, "upper_mark_eV": -5.4}, "Ge 4p": {"electrons_per_atom": 1.0, "centre_eV": -4.35, "lower_mark_eV": -5.7, "upper_mark_eV": -2.3}, "O 2p": {"electrons_per_atom": 5.0, "centre_eV": -2.87, "lower_mark_eV": -5.9, "upper_mark_eV": -0.7}}, "shares_within_0.3_eV_of_the_valence_band_top_percent": {"O 2p": 98, "the rest": 1}, "shares_within_0.3_eV_of_the_conduction_band_bottom_percent": {"Ge 4s": 25, "O 2p": 15, "Ge 4p": 1, "the rest": 58}, "shares_of_the_highest_filled_state_percent": {"O 2p": 99, "the rest": 1}, "shares_of_the_lowest_empty_state_percent": {"Ge 4s": 27, "O 2p": 13, "the rest": 60}}, "structure": {"cell": {"a": 12.751, "c": 8.436}, "sites": [["Be", "18f", 0.0146, 0.2086, 0.4156], ["Be", "18f", 0.02, 0.2138, 0.085], ["Ge", "18f", 0.0182, 0.2129, 0.7502], ["O", "18f", 0.0021, 0.6612, 0.2499], ["O", "18f", 0.0811, 0.2059, 0.25], ["O", "18f", 0.0897, 0.2098, 0.5746], ["O", "18f", 0.0946, 0.2136, 0.9247]], "relaxed_in": "r²SCAN", "starting_structure": "a calculated one from the Materials Project"}, "ground_state": {"method": "r²SCAN", "program": "our DFT code", "energy_above_hull_meV_per_atom": 0, "magnetic_order": "none"}, "notes_on_the_results": {"notes": ["The rest of the states lies in shells that aren't named, such as most elements' outer s, or in no orbital, as between the atoms. At the conduction-band bottom it is so large that the named shells are a poor description."]}, "run_times": {"this_property": ["Our DFT code, r²SCAN single point with density of states (42 atoms, 4×4×4 k-mesh, 9×9×9 k-mesh for the density of states): 2.4 min on 16 vCPUs (Intel Xeon)."]}}